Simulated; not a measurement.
{"material": "amorphous SnO₂", "defect": "As in place of Sn", "method": "These results are calculated by density functional theory, in the hybrid HSE06 unless a key names another functional. The film is modelled by 6 periodic cells, with no surface, which were chosen from 8 for a low energy and a wide gap. First the learned potential PET-MAD-S 1.6 quenched them from the melt at about 60 K/ps, with springs to keep hot anions from pairing. r²SCAN then aged each by keeping whichever of over 100 local disturbances lowered it, and r²SCAN+rVV10 relaxed it to zero stress. Plain r²SCAN then relaxed its atoms once more. Each site is a random Sn atom of a cell. The film only relaxes about the defect, and isn't melted or annealed with it, so an impurity that was there during growth may be bonded otherwise. Our plane-wave PAW DFT code relaxed each charge at fixed volume and spin, first in r²SCAN (500 eV) from distorted starts and from the neighbouring charges' structures, and then in HSE06 (450 eV) from the best of those, at the k-point (¼, ¼, ¼), with Γ too for the band edges. Spin–orbit coupling and zero-point motion are left out. Charged cells have Kumagai and Oba's correction, and vertical levels that of Gake et al., both in our own code, with the film's dielectric constants from perturbation theory in r²SCAN, at Γ in one to three of its cells.", "known_error": "In our tests, mostly on vacancies, H and main-group guests in oxides and nitrides, a site's thermodynamic level in HSE06 moved by 0.05 eV in VASP at the same structures (root mean square), by 0.2 in a cell four times as large, and by 0.2 with 60% more starts, which moved a mean of six sites by 0.1. Most hardly moved, and a few by 1 eV or more. Those starts moved HSE06's vertical levels by 0.4 eV, and formation energies in both HSE06 and r²SCAN by 0.2, apart from two sites in Si₃N₄. Where we compared them, HSE06's gaps of such cells lay from about 1.5 eV under measured ones (SiO₂ and AlN) to about 1 over (Nb₂O₅), so whether a level near an edge is in a real film's gap isn't settled.", "check_against_measurements": "In HSE06, eleven vertical levels in amorphous oxides were 0.9 eV from measured absorption, photoemission and detrapping energies (root mean square), which misses our bar of 0.6, though an absorption also has the attraction that these leave out. The error in a change was 1.2 eV, against 2.1 for predicting none. HSE06's thermodynamic levels in two silicate glasses failed against redox potentials in melts: under 80% of pairs were in order, and changes were worse than predicting none. A melt compensates each charge and these cells don't, and the errors follow the defect's charge, by about 1 eV for each unit.", "definitions": "A level is the Fermi level at which two relaxed charges are equal in energy, whatever barrier lies between them. A vertical level keeps the atoms of its first charge, and has no attraction between electron and hole. Each method's edges are its own highest filled and lowest empty levels of the same cell with nothing added. They can be tail states, and they and the film's own traps can lie on the miscoordinated atoms that a fast quench leaves. U is the level at which a charge gains an electron less that at which it loses one. It is given only at sites where every carrier is on or beside the defect, and the spin on the As changes in both steps with no bond between anions made or broken, so its mean needn't be the difference of the mean levels. A carrier counts as spread if under about half of it lies in a sphere of 15 atoms' volume. So small a cell can't hold a shallow, hydrogen-like state. A state with no unpaired electron is spin-restricted. Each method has its own state of each charge, which is the lowest that it found, except that one with a spread carrier has to be 0.7 eV lower to count, and one with a carrier trapped elsewhere 0.5 eV. Charges that weren't tried can be lower, as the film itself can trap further carriers. A bond is any contact within 0.45 Å of the covalent radii's sum that no third atom bridges at over 80°. Formation energies have the Fermi level at the method's own valence edge, and exchange atoms with black As and grey Sn. They leave out what the glass itself gained, where undoing the defect shows a gain. If the As held all the change, its formal valence would be the charge plus 4. An atom's spin or share is that in its Voronoi cell.", "charges_tried": ["+1", "0", "−1"], "site": "5 of 6", "place_angstrom": [3.07, -0.22, 1.71], "bonds_of_the_Sn_that_was_there_in_r2scan": "O at 2.01, O at 2.02, O at 2.04, O at 2.05, O at 2.08, O at 2.34 Å", "the_host_cells_atoms_by_number_of_bonds_in_r2scan": {"O": {"2": 4, "3": 64, "4": 2}, "Sn": {"5": 5, "6": 27, "7": 3}}, "structure_before_relaxing_made_from_the_r2scan_host": {"lattice_angstrom": [[10.999, 0.039, -0.393], [0.041, 11.011, -0.173], [-0.396, -0.174, 11.246]], "positions_angstrom": {"O1": [5.16, 1.58, 5.37], "O2": [10.56, 9.31, 7.0], "O3": [10.29, 1.19, 9.83], "O4": [6.79, 6.01, 6.12], "O5": [5.64, 6.59, 3.9], "O6": [10.06, 11.08, 2.39], "O7": [3.19, 2.37, 7.11], "O8": [4.18, -0.29, 0.01], "O9": [5.4, 4.5, 10.66], "O10": [1.7, 9.64, 9.45], "O11": [12.05, 3.11, 1.48], "O12": [3.47, 4.23, 0.75], "O13": [0.71, -0.47, 5.61], "O14": [5.01, 7.01, 1.04], "O15": [10.18, 3.04, 3.73], "O16": [3.31, -0.36, 6.26], "O17": [2.47, 1.65, 10.65], "O18": [0.28, 3.88, 10.77], "O19": [10.92, 8.22, 2.92], "O20": [6.05, 0.03, 3.62], "O21": [4.63, 1.61, 9.23], "O22": [2.58, 7.55, 3.49], "O23": [3.5, 5.84, 5.89], "O24": [7.61, 5.75, 9.21], "O25": [5.0, 4.12, 6.96], "O26": [7.13, 2.93, 7.79], "O27": [7.72, 1.89, 2.9], "O28": [1.8, 4.01, 5.3], "O29": [8.83, 4.14, 5.63], "O30": [1.65, 6.18, 11.36], "O31": [4.66, 9.42, 1.79], "O32": [8.1, 6.83, 0.45], "O33": [9.49, 3.71, 8.27], "O34": [7.95, 8.96, 8.23], "O35": [3.22, 4.44, 9.3], "O36": [4.24, 3.69, 3.84], "O37": [2.08, 5.08, 2.97], "O38": [7.77, 4.01, 1.56], "O39": [9.13, 8.02, 5.48], "O40": [1.6, 7.79, 5.93], "O41": [6.19, 11.22, 7.11], "O42": [0.93, 4.31, 7.7], "O43": [1.56, 1.57, 4.4], "O44": [6.83, 9.16, 5.61], "O45": [9.15, 0.39, 7.73], "O46": [7.7, 10.98, 0.9], "O47": [7.83, 8.57, 2.98], "O48": [0.97, 6.83, 8.59], "O49": [8.4, 6.04, 3.49], "O50": [4.33, 9.01, 4.5], "O51": [-0.01, 5.86, 5.43], "O52": [10.19, 6.53, 10.22], "O53": [1.21, 0.37, 1.1], "O54": [1.89, 8.91, 0.87], "O55": [4.59, 9.71, 8.84], "O56": [9.59, 6.15, 7.47], "O57": [-0.06, 1.91, 6.45], "O58": [7.27, 0.79, 9.9], "O59": [8.19, 2.99, 10.65], "O60": [1.47, 0.69, 8.34], "O61": [5.68, 2.21, 1.03], "O62": [6.97, 8.93, -0.85], "O63": [1.99, 10.18, 3.09], "O64": [9.65, 8.79, 0.7], "O65": [3.67, 1.5, 2.64], "O66": [10.3, 5.55, 1.67], "O67": [3.43, 7.5, 10.03], "O68": [6.59, 3.73, 4.27], "O69": [8.82, 11.02, 4.71], "O70": [10.29, 9.07, 9.7], "Sn71": [8.4, 3.98, 3.48], "Sn72": [6.51, 10.19, 8.89], "Sn73": [2.29, 9.3, 4.84], "Sn74": [1.85, 6.11, 4.68], "Sn75": [5.34, 10.54, 5.31], "Sn76": [7.97, 4.87, 7.37], "Sn77": [5.09, 8.84, -0.18], "Sn78": [0.31, 9.62, 1.94], "Sn79": [-0.17, 5.15, 9.22], "Sn80": [7.42, 7.38, 4.67], "Sn81": [8.59, 1.99, 8.88], "Sn82": [2.4, 3.07, 3.42], "Sn83": [10.82, 3.91, 5.6], "Sn84": [-0.12, -0.47, 9.06], "Sn85": [10.83, 7.4, 6.47], "Sn86": [3.59, 5.68, 10.91], "Sn87": [5.25, 4.98, 5.13], "Sn88": [5.58, 2.09, 3.35], "Sn89": [7.99, 10.62, 2.82], "Sn90": [7.33, 4.84, 11.03], "Sn91": [1.1, 7.9, 10.33], "Sn92": [2.93, 4.38, 7.31], "Sn93": [3.11, 0.05, 9.41], "Sn94": [8.58, 7.84, 10.12], "Sn95": [8.66, 9.8, 6.38], "Sn96": [4.52, 3.03, -0.44], "Sn97": [9.34, 7.26, 2.1], "Sn98": [-0.47, 0.97, 4.65], "Sn99": [4.43, 7.76, 2.85], "Sn100": [1.85, 1.08, 6.4], "Sn101": [1.06, 2.13, 0.14], "Sn102": [5.31, 2.14, 7.32], "Sn103": [7.63, 1.91, 0.76], "Sn104": [12.01, 5.13, 0.87], "As105": [3.07, -0.22, 1.71]}}, "gap_in_hse06_ev": 2.3, "gap_in_r2scan_ev": 1.23, "levels": [{"charges": "+1/0", "above_valence_edge_in_hse06_ev": 3.35, "below_conduction_edge_in_hse06_ev": -1.05, "above_valence_edge_in_r2scan_ev": 2.25, "notes_on_hse06": ["Here it lies above the conduction edge, so charge 0 is at best metastable."]}, {"charges": "0/−1", "above_valence_edge_in_hse06_ev": 1.44, "below_conduction_edge_in_hse06_ev": 0.86, "above_valence_edge_in_r2scan_ev": 0.65, "notes_on_hse06": ["Here neither charge is the lowest anywhere in the gap."]}, {"charges": "+1/−1", "above_valence_edge_in_hse06_ev": 2.39, "below_conduction_edge_in_hse06_ev": -0.09, "above_valence_edge_in_r2scan_ev": 1.45, "notes_on_hse06": ["Here it lies above the conduction edge, so charge −1 is at best metastable."]}], "vertical_levels": [{"from_charge": "0", "to_charge": "+1", "above_valence_edge_in_hse06_ev": 0.54, "below_conduction_edge_in_hse06_ev": 1.76}, {"from_charge": "0", "to_charge": "−1", "above_valence_edge_in_hse06_ev": 2.88, "below_conduction_edge_in_hse06_ev": -0.58, "notes_on_hse06": ["Here it lies within the conduction band."]}, {"from_charge": "−1", "to_charge": "0", "above_valence_edge_in_hse06_ev": 0.12, "below_conduction_edge_in_hse06_ev": 2.18}], "u_by_charge_in_hse06_ev": {"0": -1.91}, "states_in_hse06": [{"charge": "+1", "unpaired_electrons": 0, "lowest_of_the_charges_tried_at_fermi_levels": "throughout the gap", "formation_energy_in_r2scan_ev": 0.57, "correction_included_in_hse06_ev": 0.04, "bonds_of_the_added_As": "O at 1.73, O at 1.79, O at 1.79, O at 1.80, O at 1.85 Å", "other_minima": [{"uncorrected_energy_over_this_in_hse06_ev": 0.44, "unpaired_electrons": 0}], "unpaired_electrons_tried_in_either_method": [0], "starts": {"HSE06": 2, "r²SCAN": 8}, "largest_force_ev_per_angstrom": 0.011, "relaxed_positions_of_atoms_that_moved_over_0.15_angstrom": {"O8": [3.89, -0.2, 0.21], "O14": [4.95, 7.18, 1.06], "O17": [2.45, 1.84, 10.55], "O31": [4.39, 9.54, 1.83], "O36": [4.22, 3.53, 3.81], "O53": [1.49, 0.41, 1.16], "O55": [4.55, 9.86, 9.14], "O63": [2.12, 10.18, 2.98], "O65": [3.67, 1.26, 2.57], "Sn77": [4.97, 8.97, -0.17], "Sn93": [3.02, 0.17, 9.51]}}, {"charge": "0", "unpaired_electrons": 1, "carriers": "on or beside the defect", "formation_energy_in_r2scan_ev": 2.81, "bonds_of_the_added_As": "O at 1.73, O at 1.81, O at 1.88, O at 1.92 Å", "atoms_with_most_spin": [{"atom": "As105", "spin": 0.36}, {"atom": "O53", "spin": 0.19, "from_the_added_atom_angstrom": 1.9, "bonds": "As at 1.88, Sn at 2.03, Sn at 2.30 Å"}, {"atom": "O31", "spin": 0.17, "from_the_added_atom_angstrom": 1.9, "bonds": "As at 1.92, Sn at 2.08, Sn at 2.13 Å"}, {"atom": "O65", "spin": 0.1, "from_the_added_atom_angstrom": 1.8, "bonds": "As at 1.81, Sn at 2.18, Sn at 2.30 Å"}], "other_minima": [{"uncorrected_energy_over_this_in_hse06_ev": 0.09, "unpaired_electrons": 1}], "unpaired_electrons_tried_in_either_method": [1], "starts": {"HSE06": 2, "r²SCAN": 13}, "largest_force_ev_per_angstrom": 0.021, "relaxed_positions_of_atoms_that_moved_over_0.15_angstrom": {"O1": [5.1, 1.35, 5.55], "O3": [10.44, 1.19, 9.89], "O6": [9.81, 11.12, 2.28], "O7": [3.02, 2.46, 6.84], "O8": [5.19, -0.44, -0.8], "O10": [1.79, 9.66, 9.59], "O11": [12.24, 3.23, 1.42], "O12": [3.55, 4.4, 0.56], "O13": [0.56, -0.47, 5.46], "O14": [5.24, 7.14, 1.27], "O15": [9.93, 2.96, 3.7], "O16": [3.09, -0.34, 5.95], "O17": [2.58, 1.54, 10.57], "O18": [0.52, 3.97, 10.76], "O19": [10.83, 8.51, 3.06], "O20": [5.93, -0.2, 3.89], "O21": [4.57, 1.67, 8.98], "O22": [2.45, 7.6, 3.37], "O23": [3.39, 5.62, 5.74], "O24": [7.75, 5.69, 9.37], "O26": [7.22, 2.95, 7.97], "O27": [7.39, 1.55, 2.61], "O28": [1.49, 4.06, 4.94], "O30": [1.96, 6.41, 11.27], "O31": [4.32, 9.51, 1.78], "O32": [8.48, 6.56, 0.58], "O33": [9.54, 3.7, 8.46], "O35": [3.32, 4.53, 9.22], "O36": [4.28, 3.37, 3.95], "O37": [2.65, 5.09, 2.91], "O38": [7.63, 4.09, 1.73], "O40": [1.54, 7.7, 5.82], "O41": [6.63, 11.25, 7.13], "O43": [1.41, 1.56, 4.27], "O45": [9.29, 0.44, 7.78], "O46": [7.01, 10.41, 1.04], "O49": [8.53, 6.03, 3.58], "O50": [4.22, 8.83, 4.63], "O52": [10.36, 6.54, 10.26], "O53": [1.27, 0.53, 1.28], "O54": [1.62, 8.97, 0.88], "O55": [4.6, 9.9, 7.76], "O58": [7.4, 0.48, 9.97], "O59": [8.02, 2.74, 10.82], "O60": [1.57, 0.55, 8.22], "O61": [5.51, 2.19, 0.65], "O62": [7.17, 8.65, -1.0], "O65": [3.65, 1.28, 2.64], "O66": [11.16, 5.95, 2.11], "O67": [4.11, 7.69, 10.11], "O68": [6.6, 3.47, 4.42], "Sn71": [8.28, 4.03, 3.56], "Sn72": [6.39, 9.99, 8.81], "Sn73": [2.11, 9.24, 4.75], "Sn74": [1.57, 6.07, 4.36], "Sn75": [5.19, 10.29, 5.67], "Sn77": [5.59, 8.95, 0.21], "Sn78": [0.16, 9.72, 1.92], "Sn81": [8.66, 1.92, 9.02], "Sn86": [3.89, 5.9, 10.82], "Sn88": [5.54, 1.8, 3.59], "Sn89": [7.8, 10.45, 2.92], "Sn90": [7.37, 4.66, 11.16], "Sn93": [3.26, -0.09, 9.21], "Sn94": [8.64, 7.68, 10.16], "Sn96": [4.47, 3.14, -0.72], "Sn97": [9.5, 7.24, 2.22], "Sn98": [-0.62, 0.96, 4.58], "Sn100": [1.75, 1.09, 6.28], "Sn101": [1.23, 2.19, 0.1], "Sn102": [5.54, 2.1, 7.3], "Sn103": [7.24, 1.37, 0.54], "Sn104": [12.56, 5.22, 0.81], "As105": [2.91, -0.17, 1.86]}}, {"charge": "−1", "unpaired_electrons": 0, "carriers": "on or beside the defect", "formation_energy_in_r2scan_ev": 3.46, "correction_included_in_hse06_ev": 0.08, "bonds_of_the_added_As": "O at 1.75, O at 1.83, O at 1.88 Å", "other_minima": [{"uncorrected_energy_over_this_in_hse06_ev": 0.07, "unpaired_electrons": 0}], "unpaired_electrons_tried_in_either_method": [0, 2], "starts": {"HSE06": 3, "r²SCAN": 41}, "largest_force_ev_per_angstrom": 0.015, "relaxed_positions_of_atoms_that_moved_over_0.15_angstrom": {"O1": [5.21, 1.15, 5.72], "O3": [10.5, 1.4, 9.6], "O5": [5.82, 6.01, 3.72], "O6": [9.58, 11.14, 2.3], "O7": [2.88, 2.43, 6.53], "O8": [5.23, -0.47, -0.87], "O9": [5.46, 4.55, 10.47], "O10": [1.87, 9.68, 9.6], "O11": [12.49, 3.3, 1.44], "O12": [3.61, 4.47, 0.54], "O13": [0.28, -0.45, 5.52], "O14": [5.38, 6.98, 1.13], "O15": [9.8, 3.02, 3.66], "O16": [2.97, -0.62, 5.58], "O18": [0.5, 4.04, 10.85], "O19": [10.85, 8.69, 2.94], "O20": [5.78, -0.29, 3.87], "O21": [4.38, 1.74, 8.89], "O22": [2.6, 7.79, 3.61], "O23": [3.33, 5.61, 5.79], "O24": [7.73, 5.78, 9.37], "O25": [4.94, 3.96, 6.99], "O26": [7.19, 3.12, 7.95], "O27": [7.26, 1.5, 2.65], "O28": [1.46, 4.08, 4.6], "O30": [2.01, 6.47, 11.25], "O31": [4.18, 9.12, 1.76], "O32": [8.6, 6.45, 0.6], "O33": [9.5, 3.74, 8.48], "O36": [4.23, 3.43, 4.12], "O37": [3.04, 5.57, 2.82], "O38": [7.59, 4.01, 1.72], "O40": [1.44, 7.78, 5.8], "O41": [6.92, 11.65, 7.77], "O42": [0.9, 4.31, 7.53], "O43": [1.21, 1.47, 4.24], "O44": [6.85, 9.27, 5.92], "O45": [9.38, 0.41, 7.7], "O46": [6.84, 10.36, 1.1], "O47": [7.84, 8.44, 3.07], "O49": [8.56, 6.09, 3.59], "O50": [5.15, 8.23, 4.52], "O52": [10.39, 6.61, 10.2], "O53": [0.69, 0.59, 1.1], "O54": [1.61, 9.0, 0.86], "O55": [4.73, 10.08, 7.63], "O57": [-0.18, 1.97, 6.33], "O58": [7.71, 0.29, 10.3], "O59": [7.93, 2.75, 10.72], "O60": [1.65, 0.44, 8.1], "O61": [5.5, 2.13, 0.51], "O62": [7.16, 8.6, -0.96], "O63": [1.86, 10.34, 2.81], "O65": [3.75, 1.35, 2.79], "O66": [11.36, 6.07, 2.15], "O67": [4.1, 7.73, 10.06], "O68": [6.61, 3.34, 4.57], "O69": [8.6, 11.05, 4.74], "O70": [10.35, 9.21, 9.78], "Sn71": [8.14, 4.14, 3.59], "Sn72": [6.51, 10.03, 8.93], "Sn73": [1.55, 9.25, 4.47], "Sn74": [1.72, 6.1, 4.39], "Sn75": [5.04, 10.06, 5.5], "Sn77": [5.59, 8.9, 0.25], "Sn78": [-0.05, 9.94, 1.67], "Sn80": [7.19, 7.44, 4.77], "Sn81": [8.55, 1.85, 8.94], "Sn82": [2.49, 2.74, 3.47], "Sn83": [10.77, 3.93, 5.41], "Sn86": [3.94, 5.91, 10.71], "Sn87": [5.21, 4.83, 5.2], "Sn88": [5.47, 1.76, 3.72], "Sn89": [7.66, 10.43, 2.96], "Sn90": [7.33, 4.65, 11.15], "Sn93": [3.32, -0.08, 9.17], "Sn94": [8.62, 7.65, 10.1], "Sn96": [4.39, 3.13, -0.73], "Sn97": [9.54, 7.25, 2.23], "Sn98": [-0.83, 1.03, 4.58], "Sn99": [4.38, 7.25, 2.88], "Sn100": [1.67, 0.95, 6.18], "Sn102": [5.6, 2.09, 7.37], "Sn103": [7.25, 1.38, 0.61], "Sn104": [12.74, 5.26, 0.86], "As105": [2.81, -0.69, 1.54]}}]}